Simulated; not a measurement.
{"formula": "Mg2Rh5Ge", "space_group": "Pbam", "property": "Bader charges", "method": {"name": "r²SCAN, with Bader's analysis of the density", "program": "our DFT code", "known_error": "In our tests on over 100 crystals, our DFT code's and VASP's mean charges of an element differed by 0.01 e in the median, and by about 0.3 e at most, in perchlorates, where our DFT code's match a calculation with all the electrons."}, "notes": ["Sites are numbered by element in the order of the structure's list, and are given only where an element's atoms differ by 0.05 e or more.", "A Bader charge is not an oxidation state: in a salt it's usually smaller, and in an alloy it also counts how the atoms share the space.", "Our own script averages the atoms' charges, and gives any maximum of the density on a bond between two like atoms of a non-metal or metalloid to those atoms.", "Electrons between the atoms, as in an electride, count as an atom's unless the density has a maximum there."], "values": {"mean_charges_e": {"Mg": 1.61, "Rh": -0.71, "Ge": 0.35}, "charges_of_unlike_sites_e": {"Rh1": -0.77, "Rh2": -0.78, "Rh3": -0.62}, "mean_basin_volumes_Å3": {"Mg": 4.8, "Rh": 18.1, "Ge": 12.7}}, "structure": {"cell": {"a": 5.297, "b": 10.227, "c": 4.168}, "sites": [["Mg", "4g", 0.1497, 0.1354, 0], ["Rh", "2b", 0, 0, 0.5], ["Rh", "4g", 0.1631, 0.3901, 0], ["Rh", "4h", 0.1178, 0.7376, 0.5], ["Ge", "2d", 0, 0.5, 0.5]], "relaxed_in": "r²SCAN", "starting_structure": "a calculated one from the Alexandria database"}, "ground_state": {"method": "r²SCAN", "program": "our DFT code", "energy_above_hull_meV_per_atom": 72, "magnetic_order": "none"}, "run_times": {"this_property": ["Our DFT code, r²SCAN single point with Bader charges (16 atoms, 378 k-points): 11 s on 16 vCPUs (AMD EPYC)."]}}